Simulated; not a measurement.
{"formula": "ScTiGa6", "space_group": "P4/mmm", "property": "orbital make-up of the electronic states", "method": {"name": "r²SCAN, with Löwdin's projections of the states", "program": "our DFT code", "known_error": "In our tests on 61 crystals, our DFT code and VASP agreed within 0.05 eV on a centre and 1 point on a share nine times in ten, but another choice of orbitals often changes a share by 10 to 60% of itself, and typically moves a centre by 0.1 eV, or by 0.3 for an early metal's d and 0.7 for a metal's p."}, "notes": ["Our DFT code projects the states on free atoms' orbitals, made orthogonal by Löwdin's method, and our own script averages over energy, so counts and shares are approximate.", "A shell's centre is the mean energy of the middle 80% of its filled states, over all its element's atoms, and its marks are the means around their 10% and 90% points. Its count includes its share of the bonds, so a formally empty shell has one too.", "Energies are from the Fermi level, and states are counted down to −17 eV. A shell may have gaps between its marks, so its centre is a mean and needn't be a level. Weight in a distant band can pull a mark far out, and the centre too.", "Densities of states are of both spins, and are converged to about 5%, except beside narrow peaks and in dips. Those at the Fermi level are averaged over about 0.1 eV, so beside a steep edge they take in its tail.", "The rest of the states lies in shells that aren't named, such as most elements' outer s, or in no orbital, as between the atoms. Most metals' empty p shells aren't projected on, so their neighbours' counts and shares take in part of that weight.", "The d shell of Sc is wide enough to take in part of the neighbours' states, so its weight in the filled states and at the Fermi level can be too high."], "structure": {"cell": {"a": 5.676, "c": 3.995}, "sites": [["Sc", "1a", 0, 0, 0], ["Ti", "1c", 0.5, 0.5, 0], ["Ga", "2f", 0, 0.5, 0], ["Ga", "4k", 0.2546, 0.2546, 0.5]], "relaxed_in": "r²SCAN", "starting_structure": "a calculated one from the Alexandria database"}, "values": {"filled_shells": {"Sc 3d": {"electrons_per_atom": 2.1, "centre_eV": -2.59, "lower_mark_eV": -6.7, "upper_mark_eV": -0.5}, "Ti 3d": {"electrons_per_atom": 3.0, "centre_eV": -2.16, "lower_mark_eV": -5.6, "upper_mark_eV": -0.5}, "Ga 4s": {"electrons_per_atom": 1.1, "centre_eV": -6.82, "lower_mark_eV": -10.7, "upper_mark_eV": -2.2}, "Ga 4p": {"electrons_per_atom": 2.1, "centre_eV": -4.34, "lower_mark_eV": -9.3, "upper_mark_eV": -1.3}}, "states_at_the_fermi_level_per_eV_per_atom": 0.32, "mean_states_per_eV_per_atom_in_ranges_from_the_fermi_level": {"−1.5 to 0 eV": 0.31, "−0.3 to 0 eV": 0.34, "0 to 0.3 eV": 0.36, "0 to 1.5 eV": 0.66}, "shares_at_the_fermi_level_percent": {"Ga 4p": 35, "Ga 4s": 23, "Ti 3d": 22, "Sc 3d": 15, "the rest": 4}, "states_at_the_fermi_level_per_eV_per_atom_of_its_element": {"Sc 3d": 0.38, "Ti 3d": 0.57, "Ga 4s": 0.098, "Ga 4p": 0.15}}, "ground_state": {"method": "r²SCAN", "program": "our DFT code", "energy_above_hull_meV_per_atom": 31, "magnetic_order": "none"}, "notes_on_the_results": {"notes": ["Within 1.5 eV of the Fermi level the density of states, per eV and atom and averaged over about 0.1 eV, is highest (1.06) at the upper end of that range. Within 1.5 eV of the Fermi level it is lowest (0.28) at −0.55 eV."]}, "run_times": {"this_property": ["Our DFT code, r²SCAN single point with density of states (8 atoms, 324 k-points, 2,448-point k-mesh for the density of states): 13 s on 16 vCPUs (AMD EPYC)."]}}